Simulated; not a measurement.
{"series": "A molecule breaks one of a surface atom's bonds (the etchant: HF; the surface: amorphous SiO₂ with 4.1 OH per nm²; the site: 3; the bond: to *O (a back bond); the atom's end groups: F₃; the atom's bonds to the solid: 1; the earlier steps: 2 × HF)", "what_changes": "the proton's relay", "about": "These values are gathered from the members' own records, and the series may have further members that aren't given here. A pair of members is compared in the methods that have both. The methods disagree on it if two put it in opposite orders, each by more than any stated margin, and it's otherwise too close to tell if one is within that margin. Signs are counted likewise. A percentage is null where the mean size is within the margin. Agreement between methods doesn't show that they're right.", "quantities": [{"quantity": "the barrier from the lowest earlier minimum on the surface to the saddle, in eV", "methods_and_checks": ["Plane-wave PAW DFT on slabs in the DFT code, with no zero-point terms. A learned potential proposed the structures, r²SCAN+rVV10 converged them, and any other method is a single point on those. Where 17 saddles from the same search were set against experiments, mostly for small molecules on silicon and metals, r²SCAN+rVV10's energy from the gas was off by 0.38 eV on average (70% of their mean size), and too low in 16. Against seven measured activation energies of eliminations from silanes, halodisilanes and germanes in the gas, r²SCAN+rVV10 with zero-point terms was off by 0.18 eV on average (8%), and missed our mark on the changes between like reactions (0.28 eV off, or about 100% of their mean size). On those molecules ωB97M-V (7%) and CCSD(T) (5%) met our marks. The highest step of one atom's removal didn't predict the measured activation energies of eight whole etches of Si and SiO₂, and missed our mark. Three of those, all by halogens or their atoms, had a stage for which no path to a stable product was found, and the other five were off by 0.8 eV on average (about 80%). RPBE has no dispersion term, so can put a state that dispersion binds, as it does a large adsorbed molecule, far too high. The methods' agreement is therefore also counted without it. A value “on a cluster” is a hybrid's on the slab, corrected to the named method on a cluster that is cut from it, and so isn't independent of that hybrid's."], "members": [{"member": "HF", "note": "Its own record lists a doubt. The path's start lies 0.71 eV above the adsorbed complex. No path up to it was converged, so a higher saddle may lie there.", "r²SCAN+rVV10": 1.12, "CCSD(T) on a cluster": 1.37, "HSE06-D3(BJ)": 1.28, "rev-vdW-DF2": 1.19, "RPBE": 1.41, "ωB97M-V": 1.24}, {"member": "H₂O", "note": "Its own record lists a doubt.", "r²SCAN+rVV10": 0.55, "CCSD(T) on a cluster": 0.68, "HSE06-D3(BJ)": 0.67, "rev-vdW-DF2": 0.64, "RPBE": 0.86, "ωB97M-V": 0.58}, {"member": "NH₃", "note": "Only a later part of the step has a saddle. In its adsorbed complex a proton is shared or has passed to a base."}, {"member": "none", "note": "Its own record lists a doubt.", "r²SCAN+rVV10": 1.38, "CCSD(T) on a cluster": 1.55, "HSE06-D3(BJ)": 1.49, "rev-vdW-DF2": 1.41, "RPBE": 1.54, "ωB97M-V": 1.43}], "agreement": {"margin": 0.03, "all methods but CCSD(T) on a cluster and RPBE": {"on_each_member's_sign": {"agree": 3, "disagree": 0}, "on_each_pair's_order": {"agree": 3, "disagree": 0}}, "all methods": {"on_each_member's_sign": {"agree": 3, "disagree": 0}, "on_each_pair's_order": {"agree": 3, "disagree": 0}}, "HSE06-D3(BJ) against r²SCAN+rVV10": {"on_each_member's_sign": {"agree": 3, "disagree": 0}, "on_each_pair's_order": {"agree": 3, "disagree": 0}, "mean_difference": 0.13, "mean_absolute_difference_as_percent_of_the_mean_size": 12.8, "mean_absolute_difference_in_changes_between_members_as_percent_of_their_mean_size": 6.0}, "rev-vdW-DF2 against r²SCAN+rVV10": {"on_each_member's_sign": {"agree": 3, "disagree": 0}, "on_each_pair's_order": {"agree": 3, "disagree": 0}, "mean_difference": 0.0633, "mean_absolute_difference_as_percent_of_the_mean_size": 6.2, "mean_absolute_difference_in_changes_between_members_as_percent_of_their_mean_size": 7.2}, "ωB97M-V against r²SCAN+rVV10": {"on_each_member's_sign": {"agree": 3, "disagree": 0}, "on_each_pair's_order": {"agree": 3, "disagree": 0}, "mean_difference": 0.0667, "mean_absolute_difference_as_percent_of_the_mean_size": 6.6, "mean_absolute_difference_in_changes_between_members_as_percent_of_their_mean_size": 10.8}, "CCSD(T) on a cluster against r²SCAN+rVV10": {"on_each_member's_sign": {"agree": 3, "disagree": 0}, "on_each_pair's_order": {"agree": 3, "disagree": 0}, "mean_difference": 0.183, "mean_absolute_difference_as_percent_of_the_mean_size": 18.0, "mean_absolute_difference_in_changes_between_members_as_percent_of_their_mean_size": 14.5}, "RPBE against r²SCAN+rVV10": {"on_each_member's_sign": {"agree": 3, "disagree": 0}, "on_each_pair's_order": {"agree": 3, "disagree": 0}, "mean_difference": 0.253, "mean_absolute_difference_as_percent_of_the_mean_size": 24.9, "mean_absolute_difference_in_changes_between_members_as_percent_of_their_mean_size": 18.1}}}, {"quantity": "the largest rise on the whole way from the reactants to the products, any desorption included, in eV", "methods_and_checks": ["Plane-wave PAW DFT on slabs in the DFT code, with no zero-point terms. A learned potential proposed the structures, r²SCAN+rVV10 converged them, and any other method is a single point on those. Where 17 saddles from the same search were set against experiments, mostly for small molecules on silicon and metals, r²SCAN+rVV10's energy from the gas was off by 0.38 eV on average (70% of their mean size), and too low in 16. Against seven measured activation energies of eliminations from silanes, halodisilanes and germanes in the gas, r²SCAN+rVV10 with zero-point terms was off by 0.18 eV on average (8%), and missed our mark on the changes between like reactions (0.28 eV off, or about 100% of their mean size). On those molecules ωB97M-V (7%) and CCSD(T) (5%) met our marks. The highest step of one atom's removal didn't predict the measured activation energies of eight whole etches of Si and SiO₂, and missed our mark. Three of those, all by halogens or their atoms, had a stage for which no path to a stable product was found, and the other five were off by 0.8 eV on average (about 80%). RPBE has no dispersion term, so can put a state that dispersion binds, as it does a large adsorbed molecule, far too high. The methods' agreement is therefore also counted without it. A value “on a cluster” is a hybrid's on the slab, corrected to the named method on a cluster that is cut from it, and so isn't independent of that hybrid's."], "members": [{"member": "HF", "note": "Its own record lists a doubt. It includes the relay's own desorption.", "r²SCAN+rVV10": 1.36, "CCSD(T) on a cluster": 1.37, "HSE06-D3(BJ)": 1.3, "rev-vdW-DF2": 1.23, "RPBE": 1.41, "ωB97M-V": 1.24}, {"member": "H₂O", "note": "Its own record lists a doubt. It includes the relay's own desorption.", "r²SCAN+rVV10": 1.48, "CCSD(T) on a cluster": 1.27, "HSE06-D3(BJ)": 1.43, "rev-vdW-DF2": 1.34, "RPBE": 0.86, "ωB97M-V": 1.31}, {"member": "NH₃", "note": "Only a later part of the step has a saddle. In its adsorbed complex a proton is shared or has passed to a base."}, {"member": "none", "note": "Its own record lists a doubt.", "r²SCAN+rVV10": 1.38, "CCSD(T) on a cluster": 1.55, "HSE06-D3(BJ)": 1.49, "rev-vdW-DF2": 1.41, "RPBE": 1.54, "ωB97M-V": 1.43}], "agreement": {"margin": 0.03, "all methods but CCSD(T) on a cluster and RPBE": {"on_each_member's_sign": {"agree": 3, "disagree": 0}, "on_each_pair's_order": {"agree": 1, "disagree": 1, "too_close_to_tell": 1}}, "all methods": {"on_each_member's_sign": {"agree": 3, "disagree": 0}, "on_each_pair's_order": {"agree": 0, "disagree": 2, "too_close_to_tell": 1}}, "HSE06-D3(BJ) against r²SCAN+rVV10": {"on_each_member's_sign": {"agree": 3, "disagree": 0}, "on_each_pair's_order": {"agree": 1, "disagree": 1, "too_close_to_tell": 1}, "mean_difference": 0.0, "mean_absolute_difference_as_percent_of_the_mean_size": 5.2, "mean_absolute_difference_in_changes_between_members_as_percent_of_their_mean_size": 141.7}, "rev-vdW-DF2 against r²SCAN+rVV10": {"on_each_member's_sign": {"agree": 3, "disagree": 0}, "on_each_pair's_order": {"agree": 1, "disagree": 1, "too_close_to_tell": 1}, "mean_difference": -0.08, "mean_absolute_difference_as_percent_of_the_mean_size": 7.1, "mean_absolute_difference_in_changes_between_members_as_percent_of_their_mean_size": 141.7}, "ωB97M-V against r²SCAN+rVV10": {"on_each_member's_sign": {"agree": 3, "disagree": 0}, "on_each_pair's_order": {"agree": 1, "disagree": 1, "too_close_to_tell": 1}, "mean_difference": -0.08, "mean_absolute_difference_as_percent_of_the_mean_size": 8.1, "mean_absolute_difference_in_changes_between_members_as_percent_of_their_mean_size": 183.3}, "CCSD(T) on a cluster against r²SCAN+rVV10": {"on_each_member's_sign": {"agree": 3, "disagree": 0}, "on_each_pair's_order": {"agree": 0, "disagree": 2, "too_close_to_tell": 1}, "mean_difference": -0.01, "mean_absolute_difference_as_percent_of_the_mean_size": 9.2, "mean_absolute_difference_in_changes_between_members_as_percent_of_their_mean_size": 316.7}, "RPBE against r²SCAN+rVV10": {"on_each_member's_sign": {"agree": 3, "disagree": 0}, "on_each_pair's_order": {"agree": 0, "disagree": 2, "too_close_to_tell": 1}, "mean_difference": -0.137, "mean_absolute_difference_as_percent_of_the_mean_size": 19.7, "mean_absolute_difference_in_changes_between_members_as_percent_of_their_mean_size": 650.0}}}, {"quantity": "the saddle's energy from the gas, in eV", "methods_and_checks": ["Plane-wave PAW DFT on slabs in the DFT code, with no zero-point terms. A learned potential proposed the structures, r²SCAN+rVV10 converged them, and any other method is a single point on those. Where 17 saddles from the same search were set against experiments, mostly for small molecules on silicon and metals, r²SCAN+rVV10's energy from the gas was off by 0.38 eV on average (70% of their mean size), and too low in 16. Against seven measured activation energies of eliminations from silanes, halodisilanes and germanes in the gas, r²SCAN+rVV10 with zero-point terms was off by 0.18 eV on average (8%), and missed our mark on the changes between like reactions (0.28 eV off, or about 100% of their mean size). On those molecules ωB97M-V (7%) and CCSD(T) (5%) met our marks. The highest step of one atom's removal didn't predict the measured activation energies of eight whole etches of Si and SiO₂, and missed our mark. Three of those, all by halogens or their atoms, had a stage for which no path to a stable product was found, and the other five were off by 0.8 eV on average (about 80%). RPBE has no dispersion term, so can put a state that dispersion binds, as it does a large adsorbed molecule, far too high. The methods' agreement is therefore also counted without it. A value “on a cluster” is a hybrid's on the slab, corrected to the named method on a cluster that is cut from it, and so isn't independent of that hybrid's."], "members": [{"member": "HF", "note": "Its own record lists a doubt.", "r²SCAN+rVV10": -0.27, "CCSD(T) on a cluster": 0.19, "HSE06-D3(BJ)": 0.0, "rev-vdW-DF2": -0.11, "RPBE": 0.63, "ωB97M-V": 0.02}, {"member": "H₂O", "note": "Its own record lists a doubt.", "r²SCAN+rVV10": -1.0, "CCSD(T) on a cluster": -0.62, "HSE06-D3(BJ)": -0.78, "RPBE": -0.01, "ωB97M-V": -0.76}, {"member": "NH₃", "note": "Only a later part of the step has a saddle. In its adsorbed complex a proton is shared or has passed to a base."}, {"member": "none", "note": "Its own record lists a doubt.", "r²SCAN+rVV10": 0.56, "CCSD(T) on a cluster": 0.85, "HSE06-D3(BJ)": 0.76, "rev-vdW-DF2": 0.68, "RPBE": 1.13, "ωB97M-V": 0.72}]}, {"quantity": "the adsorption energy, in eV", "methods_and_checks": ["Plane-wave PAW DFT on slabs in the DFT code, with no zero-point terms. A learned potential proposed the structures, r²SCAN+rVV10 converged them, and any other method is a single point on those. Where 17 saddles from the same search were set against experiments, mostly for small molecules on silicon and metals, r²SCAN+rVV10's energy from the gas was off by 0.38 eV on average (70% of their mean size), and too low in 16. Against seven measured activation energies of eliminations from silanes, halodisilanes and germanes in the gas, r²SCAN+rVV10 with zero-point terms was off by 0.18 eV on average (8%), and missed our mark on the changes between like reactions (0.28 eV off, or about 100% of their mean size). On those molecules ωB97M-V (7%) and CCSD(T) (5%) met our marks. The highest step of one atom's removal didn't predict the measured activation energies of eight whole etches of Si and SiO₂, and missed our mark. Three of those, all by halogens or their atoms, had a stage for which no path to a stable product was found, and the other five were off by 0.8 eV on average (about 80%). RPBE has no dispersion term, so can put a state that dispersion binds, as it does a large adsorbed molecule, far too high. The methods' agreement is therefore also counted without it. A value “on a cluster” is a hybrid's on the slab, corrected to the named method on a cluster that is cut from it, and so isn't independent of that hybrid's."], "members": [{"member": "HF", "note": "Its own record lists a doubt.", "r²SCAN+rVV10": -1.4, "CCSD(T) on a cluster": -1.18, "HSE06-D3(BJ)": -1.28, "rev-vdW-DF2": -1.3, "RPBE": -0.78, "ωB97M-V": -1.21}, {"member": "H₂O", "note": "Its own record lists a doubt.", "r²SCAN+rVV10": -1.55, "CCSD(T) on a cluster": -1.3, "HSE06-D3(BJ)": -1.45, "rev-vdW-DF2": -1.45, "RPBE": -0.87, "ωB97M-V": -1.34}, {"member": "NH₃", "note": "Its own record lists a doubt. Its path starts with one bond already parted, for which no saddle was located. In its adsorbed complex a proton is shared or has passed to a base.", "r²SCAN+rVV10": -1.82, "CCSD(T) on a cluster": -1.49, "HSE06-D3(BJ)": -1.72, "rev-vdW-DF2": -1.76, "RPBE": -1.11, "ωB97M-V": -1.57}, {"member": "none", "note": "Its own record lists a doubt.", "CCSD(T) on a cluster": -0.69, "HSE06-D3(BJ)": -0.73, "rev-vdW-DF2": -0.74, "RPBE": -0.42, "ωB97M-V": -0.71}]}, {"quantity": "the reaction energy, in eV", "methods_and_checks": ["Plane-wave PAW DFT on slabs in the DFT code, with no zero-point terms. A learned potential proposed the structures, r²SCAN+rVV10 converged them, and any other method is a single point on those. Where 17 saddles from the same search were set against experiments, mostly for small molecules on silicon and metals, r²SCAN+rVV10's energy from the gas was off by 0.38 eV on average (70% of their mean size), and too low in 16. Against seven measured activation energies of eliminations from silanes, halodisilanes and germanes in the gas, r²SCAN+rVV10 with zero-point terms was off by 0.18 eV on average (8%), and missed our mark on the changes between like reactions (0.28 eV off, or about 100% of their mean size). On those molecules ωB97M-V (7%) and CCSD(T) (5%) met our marks. The highest step of one atom's removal didn't predict the measured activation energies of eight whole etches of Si and SiO₂, and missed our mark. Three of those, all by halogens or their atoms, had a stage for which no path to a stable product was found, and the other five were off by 0.8 eV on average (about 80%). RPBE has no dispersion term, so can put a state that dispersion binds, as it does a large adsorbed molecule, far too high. The methods' agreement is therefore also counted without it. A value “on a cluster” is a hybrid's on the slab, corrected to the named method on a cluster that is cut from it, and so isn't independent of that hybrid's. A relay comes back unchanged, so it can't change this energy. Any differences here only show which forms of the surface and the product each case's search found."], "members": [{"member": "HF", "note": "Its own record lists a doubt. It's to the lowest product found. The path's own is -0.04 eV in r²SCAN+rVV10. r²SCAN+rVV10 chose that product, and in RPBE the record's other one is lower.", "r²SCAN+rVV10": -0.13, "CCSD(T) on a cluster": -0.1, "HSE06-D3(BJ)": -0.02, "rev-vdW-DF2": -0.11, "RPBE": -0.26, "ωB97M-V": -0.11}, {"member": "H₂O", "note": "Its own record lists a doubt. It's to the lowest product found. The path's own is -0.07 eV in r²SCAN+rVV10. r²SCAN+rVV10 chose that product, and in RPBE the record's other one is lower.", "r²SCAN+rVV10": -0.13, "CCSD(T) on a cluster": -0.1, "HSE06-D3(BJ)": -0.02, "rev-vdW-DF2": -0.11, "RPBE": -0.26, "ωB97M-V": -0.11}, {"member": "NH₃", "note": "Its own record lists a doubt. In its adsorbed complex a proton is shared or has passed to a base. It's to the lowest product found. The path's own is -0.03 eV in r²SCAN+rVV10. r²SCAN+rVV10 chose that product, and in RPBE the record's other one is lower.", "r²SCAN+rVV10": -0.13, "CCSD(T) on a cluster": -0.1, "HSE06-D3(BJ)": -0.02, "rev-vdW-DF2": -0.11, "RPBE": -0.27, "ωB97M-V": -0.11}, {"member": "none", "note": "Its own record lists a doubt. It's to the lowest product found. The path's own is +0.05 eV in r²SCAN+rVV10.", "r²SCAN+rVV10": -0.13, "CCSD(T) on a cluster": -0.1, "HSE06-D3(BJ)": -0.02, "rev-vdW-DF2": -0.11, "RPBE": -0.26, "ωB97M-V": -0.11}], "agreement": {"margin": 0.03, "all methods but CCSD(T) on a cluster and RPBE": {"on_each_member's_sign": {"agree": 0, "disagree": 0, "too_close_to_tell": 4}, "on_each_pair's_order": {"agree": 0, "disagree": 0, "too_close_to_tell": 6}}, "all methods": {"on_each_member's_sign": {"agree": 0, "disagree": 0, "too_close_to_tell": 4}, "on_each_pair's_order": {"agree": 0, "disagree": 0, "too_close_to_tell": 6}}, "HSE06-D3(BJ) against r²SCAN+rVV10": {"on_each_member's_sign": {"agree": 0, "disagree": 0, "too_close_to_tell": 4}, "on_each_pair's_order": {"agree": 0, "disagree": 0, "too_close_to_tell": 6}, "mean_difference": 0.11, "mean_absolute_difference_as_percent_of_the_mean_size": 84.6, "mean_absolute_difference_in_changes_between_members_as_percent_of_their_mean_size": null}, "rev-vdW-DF2 against r²SCAN+rVV10": {"on_each_member's_sign": {"agree": 4, "disagree": 0}, "on_each_pair's_order": {"agree": 0, "disagree": 0, "too_close_to_tell": 6}, "mean_difference": 0.02, "mean_absolute_difference_as_percent_of_the_mean_size": 15.4, "mean_absolute_difference_in_changes_between_members_as_percent_of_their_mean_size": null}, "ωB97M-V against r²SCAN+rVV10": {"on_each_member's_sign": {"agree": 4, "disagree": 0}, "on_each_pair's_order": {"agree": 0, "disagree": 0, "too_close_to_tell": 6}, "mean_difference": 0.02, "mean_absolute_difference_as_percent_of_the_mean_size": 15.4, "mean_absolute_difference_in_changes_between_members_as_percent_of_their_mean_size": null}, "CCSD(T) on a cluster against r²SCAN+rVV10": {"on_each_member's_sign": {"agree": 4, "disagree": 0}, "on_each_pair's_order": {"agree": 0, "disagree": 0, "too_close_to_tell": 6}, "mean_difference": 0.03, "mean_absolute_difference_as_percent_of_the_mean_size": 23.1, "mean_absolute_difference_in_changes_between_members_as_percent_of_their_mean_size": null}, "RPBE against r²SCAN+rVV10": {"on_each_member's_sign": {"agree": 4, "disagree": 0}, "on_each_pair's_order": {"agree": 0, "disagree": 0, "too_close_to_tell": 6}, "mean_difference": -0.133, "mean_absolute_difference_as_percent_of_the_mean_size": 101.9, "mean_absolute_difference_in_changes_between_members_as_percent_of_their_mean_size": null}}}]}